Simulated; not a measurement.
{"formula": "BaO2", "space_group": "P2_1/c", "property": "lattice thermal conductivity", "of": {"temperature_K": 300}, "method": {"name": "harmonic phonons by finite displacements in r²SCAN", "program": "Our DFT code for the forces and phonopy 4.13 for the interpolation, with our own scripts for the force constants and sums", "known_error": "In our tests of r²SCAN, 11 of 136 crystals with a measured structure had an imaginary mode, and in 7 crystals whose lowest mode was at 20i to 73i cm⁻¹, VASP's lay within 9 cm⁻¹ of it."}, "notes": ["Wavevectors q are in the reciprocal axes of the conventional cell.", "The remaining notes are on the crystal's structure and ground state.", "A real form can lie above another if it is made at high pressure or temperature. DFT can also misrank two forms, as r²SCAN puts rutile above anatase, and hcp Co above bcc.", "The gap in r²SCAN is typically 20 to 30% too narrow, by our tests."], "caution": "Some of these results are doubtful; see the notes after them.", "values": {"conductivity_W_per_m_K": null}, "structure": {"cell": {"a": 7.856, "b": 7.667, "c": 8.133, "beta": 120.23}, "sites": [["Ba", "4e", 0.0042, 0.1425, 0.1869], ["Ba", "4e", 0.4595, 0.5062, 0.2303], ["O", "4e", 0.2255, 0.692, 0.6939], ["O", "4e", 0.2379, 0.2086, 0.0363], ["O", "4e", 0.2779, 0.1114, 0.9017], ["O", "4e", 0.2784, 0.611, 0.8789]], "relaxed_in": "r²SCAN", "starting_structure": "a calculated one from the Materials Project"}, "ground_state": {"method": "r²SCAN", "program": "our DFT code", "energy_above_hull_meV_per_atom": 73, "magnetic_order": "none"}, "notes_on_the_results": {"notes": ["No conductivity was calculated, since the Boltzmann equation needs every phonon to be real.", "There are imaginary modes at 1 of the 8 wavevectors that were calculated. The lowest calculated mode is 38i cm⁻¹ at q = (1/2, 0, 0). It has 58% of its kinetic energy on Ba and 42% on O. O moves furthest. So the crystal would distort at 0 K, unless zero-point motion prevents it. Heat can make such a structure stable, which harmonic phonons can't show.", "The remaining notes are on the crystal's structure and ground state.", "The crystal lies 73 meV per atom above another structure of this formula, a measured one (COD 9013413) in space group I4/mmm."]}, "run_times": {"this_property": ["Our DFT code, r²SCAN single point (24 atoms, 48 k-points): 35 s on 4 vCPUs (Intel Xeon).", "Our DFT code, r²SCAN single point, 162 runs: from 10 s (24 atoms, 48 k-points) to 1.7 min (48 atoms, 24 k-points) on 16 vCPUs, summing to 88 min.", "Our DFT code, r²SCAN DFPT permittivity and Born charges with their ground state (24 atoms, 3×3×3 k-mesh, further k-points of its own for the field's response): 31 s on 16 vCPUs (Intel Xeon).", "phonopy, phonon spectrum and thermal properties from given force constants (24 atoms): 8 s on 4 vCPUs (AMD EPYC).", "phonopy, phonon density of states from given force constants (24 atoms): 4 s on 4 vCPUs (AMD EPYC).", "Together these used 24 vCPU-hours."]}}